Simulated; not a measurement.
{"formula": "UAuGa", "space_group": "P6_3/mmc", "property": "electric field gradients and quadrupole couplings", "method": {"name": "r²SCAN", "program": "dft", "known_error": "These runs use the DFT code's usual PAW data, as the ground state did."}, "notes": ["The gradients are for atoms at rest. Vzz is the tensor's principal value of largest size. A coupling is the size of eQVzz/h, for the isotope's tabulated quadrupole moment Q (Stone, IAEA, INDC(NDS)-0833, 2021).", "Spin–orbit coupling is left out, which can move the gradients at and beside U and Au. In our tests it moved some heavy elements' by next to nothing, and Bi's in Bi₂Se₃ by over half.", "The gradients are those of the magnetic state, whose order, uneven filling of the orbitals or slight distortion can give a site a gradient or an asymmetry that the structure's symmetry forbids. Where it makes a site's atoms differ, the largest is given. An NQR line leaves out the hyperfine field of that order, which would split it.", "The remaining notes are on the crystal's structure and ground state.", "A partly filled 5f shell has several states in r²SCAN, and a calculation can end in one that is up to 0.1 eV per atom above the lowest, with another gap and another ranking of the magnetic orders. In our tests, r²SCAN's volumes for metals with moments on uranium ran from 4% too small to 7% too large.", "DFT can miss strong correlation in the 5f bands of uranium, so the real states at the Fermi level may be quite different.", "r²SCAN can give a metal moments that are too large, or that the real one lacks, and can choose the wrong order."], "caution": "Some of these results are doubtful; see the notes after them.", "structure": {"cell": {"a": 4.799, "c": 5.945}, "sites": [["U", "2a", 0, 0, 0], ["Au", "2c", "1/3", "2/3", 0.25], ["Ga", "2d", "1/3", "2/3", 0.75]], "relaxed_in": "r²SCAN", "starting_structure": "a calculated one from the Materials Project"}, "values": {"sites": {"U": {"Vzz_1e21_V_per_m2": null}, "Au": {"Vzz_1e21_V_per_m2": 2.92, "asymmetry": 0.17, "Vzz_axis": "along c (towards a neighbouring Ga)", "isotope": "197Au", "quadrupole_coupling_size_MHz": 38.6, "highest_NQR_line_MHz": 19.4}, "Ga": {"Vzz_1e21_V_per_m2": 3.9, "asymmetry": 0.12, "isotope": "69Ga", "quadrupole_coupling_size_MHz": 16.1, "highest_NQR_line_MHz": 8.09}}}, "ground_state": {"method": "r²SCAN", "program": "dft", "energy_above_hull_meV_per_atom": 0, "magnetic_order": "antiferromagnetic"}, "notes_on_the_results": {"notes": ["In 10²¹ V/m², Vzz comes out as +57.9 (asymmetry 0.02) at U. That isn't given as a value, since the f shell may be partly filled, and this calculation can't be relied on for which of its orbitals are filled.", "By Löwdin's projections in the DFT code, Au's d orbitals hold 9.45 electrons, and dxy + dx²−y² − (dxz + dyz)/2 − dz² is −0.07, with z along the axis of Vzz. These counts move charge from anions to cations, so they compare only between sites with like neighbours, and to about 0.03 electron. A positive imbalance makes Vzz more positive, but uneven p orbitals, which aren't counted, often outweigh it.", "The gradient at Au is less sure than the known error says. Those of linear gold(I) were 11 to 38% too small, and those of square-planar gold(III) up to 1.9 mm/s off, most of all where the measured one is near zero.", "At Ga, a coarser mesh of k-points may change the gradient by up to a quarter, or by 0.04 × 10²¹ V/m² where it is small.", "The remaining notes are on the crystal's structure and ground state.", "The ground state's moments on uranium are the spins alone, without the orbital moments that spin–orbit coupling brings. The real moments on uranium, and their order, may be quite different, and in many such metals they vanish."]}, "run_times": {"this_property": ["r²SCAN single point with electric field gradients (12 atoms, 792 k-points, spin-polarised): 63 s on 16 vCPUs (Intel Xeon).", "r²SCAN single point with electric field gradients on a coarser k-mesh as a check (12 atoms, 378 k-points, spin-polarised): 1.9 min on 4 vCPUs (Intel Xeon).", "r²SCAN single point (12 atoms, 378 k-points, spin-polarised): 77 s on 16 vCPUs (Intel Xeon).", "Together these used 45 vCPU-minutes."]}}